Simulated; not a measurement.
{"material": "amorphous Si₇₆H₂₄ at 2.129 g/cm³", "nominal_atomic_percent": {"H": 24.0, "Si": 76.0}, "how_its_cells_were_made": "Learned potentials (NEPs) cooled 6 melts of about 118 atoms (starting temperature 1900 to 2200 K) at 4.6 to 290 K/ps, at the stated density. Of several coolings of each, the amorphous one of lowest energy was annealed by the learned potential PET-MAD. The amorphous ones were 6 from NEP89. VASP, in r²SCAN+rVV10 without spin, then relaxed each glass's atoms at 0 K. Springs hindered gas molecules from forming while it was hot. The density is an input. So fast a quench leaves far more dangling bonds than a real film has, and the composition may really crystallise or unmix.", "cells": 6, "density": {"method": "It's an input.", "g_per_cm3": 2.13}, "pressure": {"method": "The static pressure at that density, in r²SCAN+rVV10 by our DFT code.", "known_error": "It was within 1.5 GPa of VASP's in 19 films. It depends on the quench, and isn't a prediction of a deposited film's stress.", "gpa": 1.7}, "thermal_conductivity": {"method": "Calculated by the harmonic theory of Allen and Feldman, in r²SCAN+rVV10 without spin, by our plane-wave PAW DFT code. That relaxed each cell's atoms again at its volume, to 0.003 eV/Å, and found its force constants by perturbation theory, at 500 eV and the k-point (¼, ¼, ¼). They were interpolated to 4×4×4 wavevectors, with the long-ranged forces of the Born charges. Those forces are left out in cells 1, 2 and 3, where the filled and empty levels at that k-point, which may be a defect's, lie within 0.5 eV, and the levels there are smeared by 0.05 eV. A mode's diffusivity sums its couplings to the others by the heat flux, and we gave that sum's delta function a Gaussian's standard deviation of 1.1 to 1.2 meV, which is four spacings of the lower half of the modes. The modes have Bose–Einstein statistics, and the structure is frozen at every temperature. Anharmonicity, the long free paths of sound waves, any electrons' heat and a film's interfaces are left out.", "known_error": "It failed its check, and can read far too low. For 17 films of silicon nitride, silicon and carbon at room temperature, it gave a median 0.7 of the measured value, and 0.4 to 1.0 for eight in ten. It told them apart no better than one constant does. Hydrogenated silicon came out at a third of the measured value, and a bulk diamond-like carbon at under a tenth. Three carbon films read 0.8 to 1.5 at room temperature, and 0.4 to 0.9 at 100 K.", "numerical_tests": "In tests on ten networks' cells, more k-points moved the value at 300 K by 1% or less, and the Born charges' forces by up to 3%. Twice the atoms raised silicon's by 11%. VASP's force constants, with our own sum, agreed within about 1% in one cell.", "cautions": ["Some of these results are doubtful; see the notes after them."], "at_300_k_w_per_m_k": 0.586, "its_standard_error_over_the_cells": 0.01, "by_cell_at_300_k_w_per_m_k": {"1": 0.579, "2": 0.541, "3": 0.608, "4": 0.581, "5": 0.625, "6": 0.58}, "thermal_diffusivity_at_300_k_mm2_per_s": 0.341, "by_temperature_w_per_m_k": {"100 K": 0.364, "150 K": 0.466, "200 K": 0.526, "250 K": 0.562, "300 K": 0.586, "400 K": 0.612, "500 K": 0.625, "600 K": 0.633}, "notes_on_the_results": {"cautions": ["In cells 1, 3, 4, 5 and 6, halving or doubling the Gaussian changes the value at 100 K by 10 to 14%."]}}, "minimum_thermal_conductivity": {"method": "Cahill and Pohl's formula, for comparison, with the speeds of sound from Voigt's averages of VASP's r²SCAN+rVV10 elastic constants. For those a learned potential proposed how the ions follow a strain.", "known_error": "For 17 films, the value at 300 K was a median 0.75 of the measured one, and 0.55 to 1.5 for eight in ten. It told them apart no better than one constant does.", "longitudinal_and_transverse_speeds_km_per_s": [7.09, 4.1], "at_300_k_w_per_m_k": 1.1, "at_high_temperature_w_per_m_k": 1.3}, "thermodynamics": {"method": "Our harmonic sums over the same r²SCAN+rVV10 modes of our DFT code, at constant volume.", "known_error": "They weren't checked against measurements. They leave out anharmonicity, expansion, the glass transition and the configurational entropy.", "heat_capacity_j_per_g_k": {"100 K": 0.313, "150 K": 0.489, "200 K": 0.629, "250 K": 0.733, "300 K": 0.808, "400 K": 0.903, "500 K": 0.96, "600 K": 0.998}, "vibrational_entropy_at_300_k_j_per_k_and_mole_of_atoms": 17.3, "zero_point_energy_mev_per_atom": 94.2}, "vibrations": {"method": "Our sums over the same harmonic r²SCAN+rVV10 modes and Allen–Feldman diffusivities of our DFT code, with the cells pooled. A participation ratio is 1 where all atoms share a mode's energy equally.", "known_error": "They weren't checked against measurements. In four cells of various glasses, VASP's wavenumbers agreed within about 5 cm⁻¹ (root mean square). So small a cell describes the lowest band poorly, and overstates a localised mode's participation ratio.", "columns": ["per cent of the modes", "their mean diffusivity in mm²/s", "per cent of the conductivity at 300 K", "their mean participation ratio at Γ", "per cent of the infrared intensity at Γ, by the Born charges of cells 4, 5 and 6"], "by_wavenumber_per_cm": {"0 to 100": [4.6, 1.166, 22.5, 0.39, 0.8], "100 to 200": [22.8, 0.482, 44.3, 0.44, 2.5], "200 to 300": [9.0, 0.402, 13.5, 0.33, 1.6], "300 to 400": [12.5, 0.261, 10.9, 0.35, 2.2], "400 to 500": [21.2, 0.114, 7.1, 0.3, 3.4], "500 to 600": [10.5, 0.044, 1.1, 0.12, 13.6], "600 to 700": [7.4, 0.039, 0.6, 0.06, 30.3], "700 to 800": [2.3, 0.013, 0.1, 0.03, 7.9], "800 to 900": [1.1, 0.005, 0.0, 0.02, 4.7], "900 to 1000": [0.4, 0.001, 0.0, 0.02, 0.7], "1500 to 1600": [0.1, 0.0, 0.0, 0.01, 0.0], "2000 to 2100": [1.4, 0.001, 0.0, 0.01, 7.0], "2100 to 2200": [5.4, 0.004, 0.0, 0.02, 18.4], "2200 to 2300": [1.0, 0.003, 0.0, 0.01, 2.4]}}, "dielectric_response": {"method": "Perturbation theory in r²SCAN+rVV10 by our DFT code, on a shifted 2×2×2 mesh, with the ions' part from the harmonic modes at Γ. One soft mode can dominate that part in a cell, so these are medians over cells 4, 5 and 6.", "known_error": "These weren't checked against measurements, and defect levels in a quenched cell's gap can inflate them. In 16 cells the electronic constant was a median 7% above that of a method in VASP, and the static one 11%.", "electronic_dielectric_constant": 14.0, "static_dielectric_constant": 15.4, "mean_born_charges_e": {"H": -0.66, "Si": 0.21}}, "run_times": ["r²SCAN+rVV10 relaxation, perturbation theory and Allen–Feldman sums in our DFT code, 3 runs (117 atoms): 1,532 to 1,915 s each on 16 vCPUs (AMD EPYC).", "r²SCAN+rVV10 relaxation, perturbation theory with a field and Allen–Feldman sums in our DFT code, 3 runs (117 to 123 atoms): 1,575 to 1,972 s each on 16 vCPUs (AMD EPYC)."]}